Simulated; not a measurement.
{"formula": "Tl2ZnGeTe4", "space_group": "I-42m", "property": "Bader charges", "method": {"name": "r²SCAN+rVV10, with Bader's analysis of the density", "program": "our DFT code", "known_error": "In our tests on over 100 crystals, our DFT code's and VASP's mean charges of an element differed by 0.01 e in the median, and by about 0.3 e at most, in perchlorates, where our DFT code's match a calculation with all the electrons."}, "notes": ["A Bader charge is not an oxidation state: in a salt it's usually smaller, and in an alloy it also counts how the atoms share the space.", "Our own script averages the atoms' charges, and gives any maximum of the density on a bond between two like atoms of a non-metal or metalloid to those atoms.", "The values leave out spin–orbit coupling.", "The remaining notes are on the crystal's structure and ground state.", "The ground state's two gaps alone don't show whether spin–orbit coupling has inverted the bands."], "caution": "The crystal's structure or ground state is in some doubt; see the notes after the results.", "structure": {"cell": {"a": 8.446, "c": 6.826}, "sites": [["Tl", "4c", 0, 0.5, 0], ["Zn", "2a", 0, 0, 0], ["Ge", "2b", 0, 0, 0.5], ["Te", "8i", 0.1693, 0.1693, 0.2574]], "relaxed_in": "r²SCAN+rVV10", "starting_structure": "a calculated one, made by putting other elements into a structure from the Materials Project or the Crystallography Open Database and relaxing it with the learned potential PET-OMat"}, "values": {"mean_charges_e": {"Tl": 0.48, "Zn": 0.59, "Ge": 0.45, "Te": -0.5}, "mean_basin_volumes_Å3": {"Tl": 28.4, "Zn": 16.3, "Ge": 19.3, "Te": 37.8}}, "ground_state": {"method": "r²SCAN+rVV10", "program": "our DFT code", "energy_above_hull_meV_per_atom": 0, "magnetic_order": "none"}, "notes_on_the_results": {"notes": ["The remaining notes are on the crystal's structure and ground state.", "In r²SCAN+rVV10, a gap as narrow as this crystal's is often half the real one, or less."]}, "run_times": {"this_property": ["Our DFT code, r²SCAN+rVV10 single point with Bader charges (8 atoms, 192 k-points): 33 s on 4 vCPUs (Intel Xeon)."]}}